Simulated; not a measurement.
{"formula": "Ba5Ru2O10", "space_group": "P6_3/mmc", "property": "shifts of the vibrations at Γ with pressure", "method": {"name": "harmonic modes at Γ, from force constants by displacements in r²SCAN, in cells with 2% less and more volume, with the shape and atoms relaxed, in the same magnetic order", "program": "The DFT code, with our own scripts for the modes and their slopes", "known_error": "We haven't tested a magnet's slopes against measurement, but in 14 insulators without moments, half of 62 measured slopes, all under 10 cm⁻¹ per GPa, were met within 0.4."}, "notes": ["A Grüneisen parameter is −d ln ν/d ln V, and a slope is that times the frequency over the bulk modulus, both at zero pressure and 0 K.", "A line whose frequency is imaginary or zero is given no shift.", "Under 50 cm⁻¹ neither a Grüneisen parameter nor a slope counts as a value, since a small error in the forces can change them much.", "In our tests, two codes' Grüneisen parameters differed by up to 0.15 for lines above 170 cm⁻¹, and mostly by up to 0.4 for those from 90 to 150, and none under 90 was compared. For a line near 90 cm⁻¹ that pressure softens fast, they were −5.9 and −4.4.", "Polar modes are taken at their transverse frequencies.", "The magnetic order lowers the symmetry, and so splits some lines. Their means are given.", "A negative frequency is an imaginary one.", "The remaining notes are on the crystal's structure and ground state.", "A real form can lie above another if it is made at high pressure or temperature. DFT can also misrank two forms, as r²SCAN puts rutile above anatase, and hcp Co above bcc.", "r²SCAN can choose the wrong magnetic order, or give one to a crystal that really has none."], "caution": "Some of these results are doubtful; see the notes after them.", "structure": {"cell": {"a": 5.969, "c": 17.891}, "sites": [["Ba", "2c", "1/3", "2/3", 0.25], ["Ba", "4e", 0, 0, 0.1355], ["Ba", "4f", "1/3", "2/3", 0.0155], ["Ru", "4f", "1/3", "2/3", 0.6733], ["O", "2a", 0, 0, 0], ["O", "6h", 0.813, 0.626, 0.25], ["O", "12k", 0.4878, 0.9756, 0.6165]], "relaxed_in": "r²SCAN", "starting_structure": "a measured one from the Crystallography Open Database"}, "values": {"highest_mode_slope_cm-1_per_GPa": null, "highest_mode_gruneisen_parameter": null, "least_gruneisen_parameter_of_modes_from_50_cm-1": null, "modes": [{"frequency_cm-1": -108, "symmetry": "E2u", "allowed_in": "neither Raman nor infrared", "gruneisen_parameter": null, "slope_cm-1_per_GPa": null, "kinetic_energy_and_motion": "O 81%, Ba 19%"}, {"frequency_cm-1": -106, "symmetry": "E1u", "allowed_in": "infrared", "gruneisen_parameter": null, "slope_cm-1_per_GPa": null, "kinetic_energy_and_motion": "O 78%, Ba 21%"}, {"frequency_cm-1": 47, "symmetry": "E2u", "allowed_in": "neither Raman nor infrared", "gruneisen_parameter": null, "slope_cm-1_per_GPa": null, "kinetic_energy_and_motion": "Ba 65%, O 22%"}, {"frequency_cm-1": 48, "symmetry": "E2g", "allowed_in": "Raman", "gruneisen_parameter": null, "slope_cm-1_per_GPa": null, "kinetic_energy_and_motion": "Ba 71%, Ru 18%"}, {"frequency_cm-1": 66, "symmetry": "B1g", "allowed_in": "neither Raman nor infrared", "gruneisen_parameter": null, "slope_cm-1_per_GPa": null, "kinetic_energy_and_motion": "Ba 99%"}, {"frequency_cm-1": 74, "symmetry": "A2u", "allowed_in": "infrared", "gruneisen_parameter": null, "slope_cm-1_per_GPa": null, "kinetic_energy_and_motion": "Ba 89%"}, {"frequency_cm-1": 81, "symmetry": "B1u", "allowed_in": "neither Raman nor infrared", "gruneisen_parameter": null, "slope_cm-1_per_GPa": null, "kinetic_energy_and_motion": "O 100%; turns Ru₂O₉ groups"}, {"frequency_cm-1": 82, "symmetry": "A2g", "allowed_in": "neither Raman nor infrared", "gruneisen_parameter": null, "slope_cm-1_per_GPa": null, "kinetic_energy_and_motion": "O 100%; turns Ru₂O₉ groups"}, {"frequency_cm-1": 82, "symmetry": "E1u", "allowed_in": "infrared", "gruneisen_parameter": null, "slope_cm-1_per_GPa": null, "kinetic_energy_and_motion": "Ba 92%"}, {"frequency_cm-1": 88, "symmetry": "E1g", "allowed_in": "Raman", "gruneisen_parameter": null, "slope_cm-1_per_GPa": null, "kinetic_energy_and_motion": "Ba 83%"}, {"frequency_cm-1": 92, "symmetry": "E2g", "allowed_in": "Raman", "gruneisen_parameter": null, "slope_cm-1_per_GPa": null, "kinetic_energy_and_motion": "Ba 87%"}, {"frequency_cm-1": 99, "symmetry": "B2u", "allowed_in": "neither Raman nor infrared", "gruneisen_parameter": null, "slope_cm-1_per_GPa": null, "kinetic_energy_and_motion": "Ba 93%"}, {"frequency_cm-1": 99, "symmetry": "E2u", "allowed_in": "neither Raman nor infrared", "gruneisen_parameter": null, "slope_cm-1_per_GPa": null, "kinetic_energy_and_motion": "Ba 86%"}, {"frequency_cm-1": 104, "symmetry": "A1g", "allowed_in": "Raman", "gruneisen_parameter": null, "slope_cm-1_per_GPa": null, "kinetic_energy_and_motion": "Ba 99%"}, {"frequency_cm-1": 105, "symmetry": "A2u", "allowed_in": "infrared", "gruneisen_parameter": null, "slope_cm-1_per_GPa": null, "kinetic_energy_and_motion": "Ba 84%"}, {"frequency_cm-1": 107, "symmetry": "B1g", "allowed_in": "neither Raman nor infrared", "gruneisen_parameter": null, "slope_cm-1_per_GPa": null, "kinetic_energy_and_motion": "Ba 96%"}, {"frequency_cm-1": 108, "symmetry": "E1g", "allowed_in": "Raman", "gruneisen_parameter": null, "slope_cm-1_per_GPa": null, "kinetic_energy_and_motion": "O 54%, Ru 28%, Ba 19%; turns Ru₂O₉ groups"}, {"frequency_cm-1": 110, "symmetry": "E1u", "allowed_in": "infrared", "gruneisen_parameter": null, "slope_cm-1_per_GPa": null, "kinetic_energy_and_motion": "Ba 90%"}, {"frequency_cm-1": 116, "symmetry": "E2g", "allowed_in": "Raman", "gruneisen_parameter": null, "slope_cm-1_per_GPa": null, "kinetic_energy_and_motion": "Ba 78%"}, {"frequency_cm-1": 119, "symmetry": "B1g", "allowed_in": "neither Raman nor infrared", "gruneisen_parameter": null, "slope_cm-1_per_GPa": null, "kinetic_energy_and_motion": "Ba 72%, Ru 17%"}, {"frequency_cm-1": 120, "symmetry": "E1g", "allowed_in": "Raman", "gruneisen_parameter": null, "slope_cm-1_per_GPa": null, "kinetic_energy_and_motion": "Ba 95%"}, {"frequency_cm-1": 125, "symmetry": "E2g", "allowed_in": "Raman", "gruneisen_parameter": null, "slope_cm-1_per_GPa": null, "kinetic_energy_and_motion": "Ba 57%, O 27%, Ru 16%"}, {"frequency_cm-1": 127, "symmetry": "B2u", "allowed_in": "neither Raman nor infrared", "gruneisen_parameter": null, "slope_cm-1_per_GPa": null, "kinetic_energy_and_motion": "Ba 84%"}, {"frequency_cm-1": 132, "symmetry": "E1u", "allowed_in": "infrared", "gruneisen_parameter": null, "slope_cm-1_per_GPa": null, "kinetic_energy_and_motion": "O 37%, Ru 33%, Ba 30%; shifts Ru₂O₉ groups"}, {"frequency_cm-1": 137, "symmetry": "E2u", "allowed_in": "neither Raman nor infrared", "gruneisen_parameter": null, "slope_cm-1_per_GPa": null, "kinetic_energy_and_motion": "O 49%, Ba 30%, Ru 22%"}, {"frequency_cm-1": 143, "symmetry": "A1g", "allowed_in": "Raman", "gruneisen_parameter": null, "slope_cm-1_per_GPa": null, "kinetic_energy_and_motion": "Ba 99%"}, {"frequency_cm-1": 160, "symmetry": "B1g", "allowed_in": "neither Raman nor infrared", "gruneisen_parameter": null, "slope_cm-1_per_GPa": null, "kinetic_energy_and_motion": "Ru 55%, Ba 31%; shifts Ru₂O₉ groups"}, {"frequency_cm-1": 160, "symmetry": "A2u", "allowed_in": "infrared", "gruneisen_parameter": null, "slope_cm-1_per_GPa": null, "kinetic_energy_and_motion": "Ba 57%, O 25%, Ru 19%"}, {"frequency_cm-1": 166, "symmetry": "A1u", "allowed_in": "neither Raman nor infrared", "gruneisen_parameter": null, "slope_cm-1_per_GPa": null, "kinetic_energy_and_motion": "O 100%; bends Ru₂O₉ groups"}, {"frequency_cm-1": 167, "symmetry": "B2g", "allowed_in": "neither Raman nor infrared", "gruneisen_parameter": null, "slope_cm-1_per_GPa": null, "kinetic_energy_and_motion": "O 100%; bends Ru₂O₉ groups"}, {"frequency_cm-1": 184, "symmetry": "E2g", "allowed_in": "Raman", "gruneisen_parameter": null, "slope_cm-1_per_GPa": null, "kinetic_energy_and_motion": "O 92%; bends Ru₂O₉ groups"}, {"frequency_cm-1": 185, "symmetry": "E1u", "allowed_in": "infrared", "gruneisen_parameter": null, "slope_cm-1_per_GPa": null, "kinetic_energy_and_motion": "O 97%; bends Ru₂O₉ groups"}, {"frequency_cm-1": 223, "symmetry": "B1u", "allowed_in": "neither Raman nor infrared", "gruneisen_parameter": null, "slope_cm-1_per_GPa": null, "kinetic_energy_and_motion": "O 100%; bends Ru₂O₉ groups"}, {"frequency_cm-1": 223, "symmetry": "A2g", "allowed_in": "neither Raman nor infrared", "gruneisen_parameter": null, "slope_cm-1_per_GPa": null, "kinetic_energy_and_motion": "O 100%; bends Ru₂O₉ groups"}, {"frequency_cm-1": 233, "symmetry": "A1g", "allowed_in": "Raman", "gruneisen_parameter": null, "slope_cm-1_per_GPa": null, "kinetic_energy_and_motion": "Ru 78%, O 22%; bends Ru₂O₉ groups"}, {"frequency_cm-1": 242, "symmetry": "B2u", "allowed_in": "neither Raman nor infrared", "gruneisen_parameter": null, "slope_cm-1_per_GPa": null, "kinetic_energy_and_motion": "Ru 61%, O 22%, Ba 17%; bends Ru₂O₉ groups"}, {"frequency_cm-1": 251, "symmetry": "E2u", "allowed_in": "neither Raman nor infrared", "gruneisen_parameter": null, "slope_cm-1_per_GPa": null, "kinetic_energy_and_motion": "O 56%, Ru 44%; bends Ru₂O₉ groups"}, {"frequency_cm-1": 252, "symmetry": "E1g", "allowed_in": "Raman", "gruneisen_parameter": null, "slope_cm-1_per_GPa": null, "kinetic_energy_and_motion": "O 54%, Ru 43%; bends Ru₂O₉ groups"}, {"frequency_cm-1": 309, "symmetry": "E1g", "allowed_in": "Raman", "gruneisen_parameter": null, "slope_cm-1_per_GPa": null, "kinetic_energy_and_motion": "O 89%; bends Ru₂O₉ groups"}, {"frequency_cm-1": 312, "symmetry": "E2u", "allowed_in": "neither Raman nor infrared", "gruneisen_parameter": null, "slope_cm-1_per_GPa": null, "kinetic_energy_and_motion": "O 90%; bends Ru₂O₉ groups"}, {"frequency_cm-1": 314, "symmetry": "E2g", "allowed_in": "Raman", "gruneisen_parameter": null, "slope_cm-1_per_GPa": null, "kinetic_energy_and_motion": "O 96%; bends Ru₂O₉ groups"}, {"frequency_cm-1": 316, "symmetry": "E1u", "allowed_in": "infrared", "gruneisen_parameter": null, "slope_cm-1_per_GPa": null, "kinetic_energy_and_motion": "O 96%; bends Ru₂O₉ groups"}, {"frequency_cm-1": 334, "symmetry": "A2u", "allowed_in": "infrared", "gruneisen_parameter": null, "slope_cm-1_per_GPa": null, "kinetic_energy_and_motion": "O 73%, Ru 26%; bends Ru₂O₉ groups"}, {"frequency_cm-1": 367, "symmetry": "B1g", "allowed_in": "neither Raman nor infrared", "gruneisen_parameter": null, "slope_cm-1_per_GPa": null, "kinetic_energy_and_motion": "O 93%; bends Ru₂O₉ groups"}, {"frequency_cm-1": 367, "symmetry": "A1g", "allowed_in": "Raman", "gruneisen_parameter": null, "slope_cm-1_per_GPa": null, "kinetic_energy_and_motion": "O 94%; bends Ru₂O₉ groups"}, {"frequency_cm-1": 367, "symmetry": "E2g", "allowed_in": "Raman", "gruneisen_parameter": null, "slope_cm-1_per_GPa": null, "kinetic_energy_and_motion": "O 84%, Ru 15%; bends Ru₂O₉ groups"}, {"frequency_cm-1": 367, "symmetry": "E1u", "allowed_in": "infrared", "gruneisen_parameter": null, "slope_cm-1_per_GPa": null, "kinetic_energy_and_motion": "O 84%, Ru 15%; bends Ru₂O₉ groups"}, {"frequency_cm-1": 370, "symmetry": "B2u", "allowed_in": "neither Raman nor infrared", "gruneisen_parameter": null, "slope_cm-1_per_GPa": null, "kinetic_energy_and_motion": "O 90%; bends Ru₂O₉ groups"}, {"frequency_cm-1": 423, "symmetry": "A2u", "allowed_in": "infrared", "gruneisen_parameter": null, "slope_cm-1_per_GPa": null, "kinetic_energy_and_motion": "O 95%"}, {"frequency_cm-1": 426, "symmetry": "E1g", "allowed_in": "Raman", "gruneisen_parameter": null, "slope_cm-1_per_GPa": null, "kinetic_energy_and_motion": "O 100%; stretches Ru–O antisymmetrically"}, {"frequency_cm-1": 426, "symmetry": "E2u", "allowed_in": "neither Raman nor infrared", "gruneisen_parameter": null, "slope_cm-1_per_GPa": null, "kinetic_energy_and_motion": "O 100%; stretches Ru–O antisymmetrically"}, {"frequency_cm-1": 479, "symmetry": "B2u", "allowed_in": "neither Raman nor infrared", "gruneisen_parameter": null, "slope_cm-1_per_GPa": null, "kinetic_energy_and_motion": "O 92%"}, {"frequency_cm-1": 490, "symmetry": "E1u", "allowed_in": "infrared", "gruneisen_parameter": null, "slope_cm-1_per_GPa": null, "kinetic_energy_and_motion": "O 90%; stretches Ru–O"}, {"frequency_cm-1": 490, "symmetry": "E2g", "allowed_in": "Raman", "gruneisen_parameter": null, "slope_cm-1_per_GPa": null, "kinetic_energy_and_motion": "O 90%; stretches Ru–O"}, {"frequency_cm-1": 542, "symmetry": "A2u", "allowed_in": "infrared", "gruneisen_parameter": null, "slope_cm-1_per_GPa": null, "kinetic_energy_and_motion": "O 87%; stretches Ru–O"}, {"frequency_cm-1": 569, "symmetry": "B1g", "allowed_in": "neither Raman nor infrared", "gruneisen_parameter": null, "slope_cm-1_per_GPa": null, "kinetic_energy_and_motion": "O 88%; stretches Ru–O"}, {"frequency_cm-1": 572, "symmetry": "A1g", "allowed_in": "Raman", "gruneisen_parameter": null, "slope_cm-1_per_GPa": null, "kinetic_energy_and_motion": "O 89%; stretches Ru–O symmetrically"}, {"frequency_cm-1": 583, "symmetry": "B2u", "allowed_in": "neither Raman nor infrared", "gruneisen_parameter": null, "slope_cm-1_per_GPa": null, "kinetic_energy_and_motion": "O 91%; stretches Ru–O symmetrically"}, {"frequency_cm-1": 584, "symmetry": "E1g", "allowed_in": "Raman", "gruneisen_parameter": null, "slope_cm-1_per_GPa": null, "kinetic_energy_and_motion": "O 91%; stretches Ru–O antisymmetrically"}, {"frequency_cm-1": 587, "symmetry": "E2u", "allowed_in": "neither Raman nor infrared", "gruneisen_parameter": null, "slope_cm-1_per_GPa": null, "kinetic_energy_and_motion": "O 91%; stretches Ru–O antisymmetrically"}, {"frequency_cm-1": 595, "symmetry": "E2g", "allowed_in": "Raman", "gruneisen_parameter": null, "slope_cm-1_per_GPa": null, "kinetic_energy_and_motion": "O 86%; stretches Ru–O antisymmetrically"}, {"frequency_cm-1": 598, "symmetry": "E1u", "allowed_in": "infrared", "gruneisen_parameter": null, "slope_cm-1_per_GPa": null, "kinetic_energy_and_motion": "O 86%; stretches Ru–O antisymmetrically"}, {"frequency_cm-1": 680, "symmetry": "A2u", "allowed_in": "infrared", "gruneisen_parameter": null, "slope_cm-1_per_GPa": null, "kinetic_energy_and_motion": "O 98%; stretches Ru–O symmetrically"}, {"frequency_cm-1": 730, "symmetry": "B1g", "allowed_in": "neither Raman nor infrared", "gruneisen_parameter": null, "slope_cm-1_per_GPa": null, "kinetic_energy_and_motion": "O 92%; stretches Ru–O symmetrically"}, {"frequency_cm-1": 734, "symmetry": "A1g", "allowed_in": "Raman", "gruneisen_parameter": null, "slope_cm-1_per_GPa": null, "kinetic_energy_and_motion": "O 93%; stretches Ru–O symmetrically"}, {"frequency_cm-1": 736, "symmetry": "B2u", "allowed_in": "neither Raman nor infrared", "gruneisen_parameter": null, "slope_cm-1_per_GPa": null, "kinetic_energy_and_motion": "O 94%; stretches Ru–O symmetrically"}], "bulk_modulus_GPa": 84, "percent_change_of_axes_for_1_percent_of_volume": {"a": 0.45, "c": 0.1}}, "ground_state": {"method": "r²SCAN", "program": "dft", "energy_above_hull_meV_per_atom": 9, "magnetic_order": "antiferromagnetic"}, "notes_on_the_results": {"notes": ["An imaginary frequency means that in r²SCAN the crystal would distort along that vibration. Moving the atoms along the vibration at 108i cm⁻¹ would lower the space group to Cmc2_1 or C222_1, or further, depending on how its components are combined.", "No shift counts as a value, since the structure is unstable as calculated.", "Its harmonic spectrum, by frozen waves, has a mode of 112i cm⁻¹ at M, so the crystal may distort at 0 K, and all of this is for the undistorted structure.", "The remaining notes are on the crystal's structure and ground state.", "The crystal lies 9 meV per atom above another structure of this formula, one built by analogy with a form of Ba₅Nb₂O₁₀, in space group C222_1.", "Without a U, the gap in r²SCAN of a compound with moments on an open d shell can be several times too narrow.", "The ground state leaves out spin–orbit coupling, which is strong on Ru, and can change or remove the moments, and with them the order and any gap."]}, "run_times": {"this_property": ["r²SCAN relaxation in a fixed cell, 6 runs (68 atoms, 40 k-points, spin-polarised): from 81 s (1 step) to 2.5 min (5 steps) on 16 vCPUs (AMD EPYC), summing to 12 min.", "r²SCAN finite-difference Γ-point phonons with their ground state, 3 runs (68 atoms, 30 k-points, spin-polarised): 4.0 to 4.3 h each on 16 vCPUs (AMD EPYC), summing to 13 h.", "Together these used 204 vCPU-hours."]}}